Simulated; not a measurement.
{"formula": "TlHg2UCl6", "space_group": "Fm-3m", "property": "electric field gradients and quadrupole couplings", "method": {"name": "r²SCAN+U (U = 1 eV on uranium)", "program": "dft", "known_error": "In our tests on 74 crystals, none a known magnet or with a U, 83 quadrupole couplings lay typically 10% from the measured ones, but small ones can be far off, and in four salts with nearly degenerate d orbitals Fe's Mössbauer splittings were mostly 1.6 to 3 times too large."}, "notes": ["The gradients are for atoms at rest. Vzz is the tensor's principal value of largest size. A coupling is the size of eQVzz/h, for the isotope's tabulated quadrupole moment Q (Stone, IAEA, INDC(NDS)-0833, 2021).", "Spin–orbit coupling is left out, which can move the gradients at and beside Tl, Hg and U. In our tests it moved some heavy elements' by next to nothing, and Bi's in Bi₂Se₃ by over half.", "We haven't compared a gradient at Tl with measurement, so the known error doesn't cover it.", "The gradients are those of the magnetic state, whose order, uneven filling of the orbitals or slight distortion can give a site a gradient or an asymmetry that the structure's symmetry forbids. Where it makes a site's atoms differ, the largest is given. An NQR line leaves out the hyperfine field of that order, which would split it.", "The remaining notes are on the crystal's structure and ground state.", "The ground state's moments on uranium are the spins alone, without the orbital moments that spin–orbit coupling brings. The real moments on uranium, and their order, may be quite different, or they may vanish.", "In our tests on UO₂, CeO₂ and CeF₃, the gap in r²SCAN+U was about 1 to 3 eV too narrow (against the measured gaps in Chen and Kaltsoyannis, J. Phys. Chem. C 126, 11426, 2022; Lukens et al., Chemical Science, 2023; and Itoh et al., Journal of Luminescence, 2009).", "With spin–orbit coupling a gap in r²SCAN+U is usually too narrow, so it needn't be nearer the real one than the gap without.", "r²SCAN+U can choose the wrong magnetic order, or give one to a crystal that really has none."], "caution": "The crystal's structure or ground state is in some doubt; see the notes after the results.", "structure": {"cell": {"a": 11.411}, "sites": [["Tl", "4a", 0, 0, 0], ["Hg", "8c", 0.25, 0.25, 0.25], ["U", "4b", 0.5, 0.5, 0.5], ["Cl", "24e", 0.278, 0, 0]], "relaxed_in": "r²SCAN+U (U = 1 eV on uranium)", "starting_structure": "a calculated one from the Alexandria database"}, "values": {"sites": {"Tl": {"Vzz_1e21_V_per_m2": -0.022, "asymmetry": 0.0}, "Hg": {"Vzz_1e21_V_per_m2": 0.0}, "U": {"Vzz_1e21_V_per_m2": 0.0}, "Cl": {"Vzz_1e21_V_per_m2": 7.29, "asymmetry": 0.0, "Vzz_axis": "along ⟨100⟩ (towards a neighbouring U)", "isotope": "35Cl", "quadrupole_coupling_size_MHz": 14.4, "highest_NQR_line_MHz": 7.2}}}, "ground_state": {"method": "r²SCAN+U", "program": "dft", "energy_above_hull_meV_per_atom": 147, "magnetic_order": "antiferromagnetic"}, "notes_on_the_results": {"notes": ["Among the atoms of Cl, Vzz lies along 3 different directions.", "By Löwdin's projections, Cl's p orbital along the axis of Vzz holds 1.65 electrons, and the two across it 1.82 each on average. These counts move charge from anions to cations, so they compare only between sites with like neighbours, and to about 0.03 electron. In our tests an imbalance of under 0.2 electron followed the gradient poorly.", "The remaining notes are on the crystal's structure and ground state.", "The spins lie 8.1 Å or more apart and hardly couple, so they would be paramagnetic at all but the lowest temperatures.", "The electrons with a U may settle in several states, and this is the lowest that a search found in this cell."]}, "run_times": {"this_property": ["r²SCAN+U single point with electric field gradients (20 atoms, 64 k-points, spin-polarised): 37 s on 16 vCPUs (Intel Xeon).", "r²SCAN+U single point (20 atoms, 64 k-points, spin-polarised): 35 s on 16 vCPUs (Intel Xeon).", "Together these used 19 vCPU-minutes."]}}